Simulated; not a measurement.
{"series": "Ions by the loss of X from Zn(hfac)X, in the gas", "what_changes": "the ligand X", "about": "These values are gathered from the members' own records, and the series may have further members that aren't given here. A pair of members is compared in the methods that have both. The methods disagree on it if two put it in opposite orders, each by more than any stated margin, and it's otherwise too close to tell if one is within that margin. Signs are counted likewise. A percentage is null where the mean size is within the margin. Agreement between methods doesn't show that they're right.", "quantities": [{"quantity": "the threshold at 0 K of dissociative attachment, with the electron on what is lost, in eV", "methods_and_checks": ["A threshold is the least energy that an electron has to bring for the parts at rest, with no barrier or resonance calculated, and a negative one means that the step gives out energy. Single points in PySCF, in a triple-zeta basis with diffuse functions (quadruple zeta for CCSD(T)), on ωB97X-D3(BJ) structures, with a shared spin–orbit shift and, unless the value is vertical, zero-point energy. A member may never have been made. Each ion has the lowest form that any start reached. Other isomers weren't searched for, and may lie lower. Thresholds of attachment aren't checked against measurements."], "members": [{"member": "e⁻ + ZnMe(hfac) → Zn(hfac) + CH3⁻ (X = Me)", "ωB97M-V": 3.15, "PBE0-D3(BJ)": 3.15, "r²SCAN-D4": 3.08, "B2GP-PLYP-D3(BJ)": 3.14}, {"member": "e⁻ + ZnCl(hfac) → Zn(hfac) + Cl⁻ (X = Cl)", "ωB97M-V": 0.88, "PBE0-D3(BJ)": 0.87, "r²SCAN-D4": 0.84, "B2GP-PLYP-D3(BJ)": 0.87}, {"member": "e⁻ + Zn(OH)(hfac) → Zn(hfac) + OH⁻ (X = OH, hydroxo)", "ωB97M-V": 2.4, "PBE0-D3(BJ)": 2.38, "r²SCAN-D4": 2.37, "B2GP-PLYP-D3(BJ)": 2.35}], "agreement": {"margin": 0.05, "all methods": {"on_each_member's_sign": {"agree": 3, "disagree": 0}, "on_each_pair's_order": {"agree": 3, "disagree": 0}}, "PBE0-D3(BJ) against ωB97M-V": {"on_each_member's_sign": {"agree": 3, "disagree": 0}, "on_each_pair's_order": {"agree": 3, "disagree": 0}, "mean_difference": -0.01, "mean_absolute_difference_as_percent_of_the_mean_size": 0.5, "mean_absolute_difference_in_changes_between_members_as_percent_of_their_mean_size": 0.9}, "r²SCAN-D4 against ωB97M-V": {"on_each_member's_sign": {"agree": 3, "disagree": 0}, "on_each_pair's_order": {"agree": 3, "disagree": 0}, "mean_difference": -0.0467, "mean_absolute_difference_as_percent_of_the_mean_size": 2.2, "mean_absolute_difference_in_changes_between_members_as_percent_of_their_mean_size": 1.8}, "B2GP-PLYP-D3(BJ) against ωB97M-V": {"on_each_member's_sign": {"agree": 3, "disagree": 0}, "on_each_pair's_order": {"agree": 3, "disagree": 0}, "mean_difference": -0.0233, "mean_absolute_difference_as_percent_of_the_mean_size": 1.1, "mean_absolute_difference_in_changes_between_members_as_percent_of_their_mean_size": 1.8}}}, {"quantity": "the threshold at 0 K of dissociative ionisation, in eV", "methods_and_checks": ["A threshold is the least energy that an electron has to bring for the parts at rest, with no barrier or resonance calculated, and a negative one means that the step gives out energy. Single points in PySCF, in a triple-zeta basis with diffuse functions (quadruple zeta for CCSD(T)), on ωB97X-D3(BJ) structures, with a shared spin–orbit shift and, unless the value is vertical, zero-point energy. A member may never have been made. Each ion has the lowest form that any start reached. Other isomers weren't searched for, and may lie lower. The check that follows covers only the members that are marked as within it. On 16 measured thresholds of dissociative ionisation (of halomethanes, three hydrides and three carbonyls), ωB97M-V is off by a mean of 0.25 eV (2.1%), which passes the limit of 3% that was set beforehand, as do its trends."], "members": [{"member": "e⁻ + ZnMe(hfac) → Zn(hfac)⁺ + CH3 + 2 e⁻ (X = Me)", "ωB97M-V": 11.02, "PBE0-D3(BJ)": 10.95, "r²SCAN-D4": 10.94, "B2GP-PLYP-D3(BJ)": 10.95}, {"member": "e⁻ + ZnCl(hfac) → Zn(hfac)⁺ + Cl + 2 e⁻ (X = Cl)", "ωB97M-V": 12.28, "PBE0-D3(BJ)": 12.26, "r²SCAN-D4": 12.39, "B2GP-PLYP-D3(BJ)": 12.23}, {"member": "e⁻ + Zn(OH)(hfac) → Zn(hfac)⁺ + OH + 2 e⁻ (X = OH, hydroxo)", "ωB97M-V": 11.92, "PBE0-D3(BJ)": 11.83, "r²SCAN-D4": 11.96, "B2GP-PLYP-D3(BJ)": 11.94}], "agreement": {"margin": 0.05, "all methods": {"on_each_member's_sign": {"agree": 3, "disagree": 0}, "on_each_pair's_order": {"agree": 3, "disagree": 0}}, "PBE0-D3(BJ) against ωB97M-V": {"on_each_member's_sign": {"agree": 3, "disagree": 0}, "on_each_pair's_order": {"agree": 3, "disagree": 0}, "mean_difference": -0.06, "mean_absolute_difference_as_percent_of_the_mean_size": 0.5, "mean_absolute_difference_in_changes_between_members_as_percent_of_their_mean_size": 5.6}, "r²SCAN-D4 against ωB97M-V": {"on_each_member's_sign": {"agree": 3, "disagree": 0}, "on_each_pair's_order": {"agree": 3, "disagree": 0}, "mean_difference": 0.0233, "mean_absolute_difference_as_percent_of_the_mean_size": 0.7, "mean_absolute_difference_in_changes_between_members_as_percent_of_their_mean_size": 15.1}, "B2GP-PLYP-D3(BJ) against ωB97M-V": {"on_each_member's_sign": {"agree": 3, "disagree": 0}, "on_each_pair's_order": {"agree": 3, "disagree": 0}, "mean_difference": -0.0333, "mean_absolute_difference_as_percent_of_the_mean_size": 0.4, "mean_absolute_difference_in_changes_between_members_as_percent_of_their_mean_size": 7.1}}}, {"quantity": "the threshold at 0 K of dissociative attachment, with the electron on what remains, in eV", "methods_and_checks": ["A threshold is the least energy that an electron has to bring for the parts at rest, with no barrier or resonance calculated, and a negative one means that the step gives out energy. Single points in PySCF, in a triple-zeta basis with diffuse functions (quadruple zeta for CCSD(T)), on ωB97X-D3(BJ) structures, with a shared spin–orbit shift and, unless the value is vertical, zero-point energy. A member may never have been made. Each ion has the lowest form that any start reached. Other isomers weren't searched for, and may lie lower. Thresholds of attachment aren't checked against measurements."], "members": [{"member": "e⁻ + ZnMe(hfac) → Zn(hfac)⁻ + CH3 (X = Me)", "ωB97M-V": 0.79, "PBE0-D3(BJ)": 0.75, "r²SCAN-D4": 0.7, "B2GP-PLYP-D3(BJ)": 0.73}, {"member": "e⁻ + ZnCl(hfac) → Zn(hfac)⁻ + Cl (X = Cl)", "ωB97M-V": 2.05, "PBE0-D3(BJ)": 2.06, "r²SCAN-D4": 2.15, "B2GP-PLYP-D3(BJ)": 2.01}, {"member": "e⁻ + Zn(OH)(hfac) → Zn(hfac)⁻ + OH (X = OH, hydroxo)", "ωB97M-V": 1.69, "PBE0-D3(BJ)": 1.63, "r²SCAN-D4": 1.73, "B2GP-PLYP-D3(BJ)": 1.72}], "agreement": {"margin": 0.05, "all methods": {"on_each_member's_sign": {"agree": 3, "disagree": 0}, "on_each_pair's_order": {"agree": 3, "disagree": 0}}, "PBE0-D3(BJ) against ωB97M-V": {"on_each_member's_sign": {"agree": 3, "disagree": 0}, "on_each_pair's_order": {"agree": 3, "disagree": 0}, "mean_difference": -0.03, "mean_absolute_difference_as_percent_of_the_mean_size": 2.4, "mean_absolute_difference_in_changes_between_members_as_percent_of_their_mean_size": 5.6}, "r²SCAN-D4 against ωB97M-V": {"on_each_member's_sign": {"agree": 3, "disagree": 0}, "on_each_pair's_order": {"agree": 3, "disagree": 0}, "mean_difference": 0.0167, "mean_absolute_difference_as_percent_of_the_mean_size": 5.1, "mean_absolute_difference_in_changes_between_members_as_percent_of_their_mean_size": 15.1}, "B2GP-PLYP-D3(BJ) against ωB97M-V": {"on_each_member's_sign": {"agree": 3, "disagree": 0}, "on_each_pair's_order": {"agree": 3, "disagree": 0}, "mean_difference": -0.0233, "mean_absolute_difference_as_percent_of_the_mean_size": 2.9, "mean_absolute_difference_in_changes_between_members_as_percent_of_their_mean_size": 7.1}}}]}